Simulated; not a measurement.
{"formula": "Ca2WO5", "space_group": "Pnma", "property": "Bader charges", "method": {"name": "r²SCAN, with Bader's analysis of the density", "program": "our DFT code", "known_error": "In our tests on over 100 crystals, our DFT code's and VASP's mean charges of an element differed by 0.01 e in the median, and by about 0.3 e at most, in perchlorates, where our DFT code's match a calculation with all the electrons."}, "notes": ["Sites are numbered by element in the order of the structure's list, and are given only where an element's atoms differ by 0.05 e or more.", "A Bader charge is not an oxidation state: in a salt it's usually smaller, and in an alloy it also counts how the atoms share the space.", "Our own script averages the atoms' charges, and gives any maximum of the density on a bond between two like atoms of a non-metal or metalloid to those atoms.", "The values leave out spin–orbit coupling.", "The remaining notes are on the crystal's structure and ground state.", "In a wide-gap oxide of Ti, V, Nb, Ta, Mo or W, the gap in r²SCAN is typically 0 to 15% below the measured edge of absorption, by our tests."], "caution": "The crystal's structure or ground state is in some doubt; see the notes after the results.", "values": {"mean_charges_e": {"Ca": 1.63, "W": 3.13, "O": -1.28}, "charges_of_unlike_sites_e": {"O1": -1.33, "O2": -1.25, "O3": -1.36, "O4": -1.23}, "mean_basin_volumes_Å3": {"Ca": 12.1, "W": 8.5, "O": 13.7}}, "structure": {"cell": {"a": 7.153, "b": 5.38, "c": 10.521}, "sites": [["Ca", "4c", 0.001, 0.25, 0.2317], ["Ca", "4c", 0.1579, 0.25, 0.5799], ["W", "4c", 0.1886, 0.25, 0.9384], ["O", "4a", 0, 0, 0], ["O", "4c", 0.062, 0.25, 0.7858], ["O", "4c", 0.2712, 0.25, 0.1181], ["O", "8d", 0.1469, 0.4996, 0.3985]], "relaxed_in": "r²SCAN", "starting_structure": "a calculated one from the Alexandria database"}, "ground_state": {"method": "r²SCAN", "program": "our DFT code", "energy_above_hull_meV_per_atom": 68, "magnetic_order": "none"}, "notes_on_the_results": {"notes": ["The remaining notes are on the crystal's structure and ground state.", "Another structure of this formula, one from the Materials Project in space group P2_1/c, lies 27 meV per atom below the crystal."]}, "run_times": {"this_property": ["Our DFT code, r²SCAN single point with Bader charges (32 atoms, 108 k-points): 16 s on 16 vCPUs (AMD EPYC)."]}}